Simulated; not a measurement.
{"formula": "Rb3Ba2PuO6", "space_group": "C2/m", "property": "magnetic ground state among collinear orders", "method": {"name": "r²SCAN", "program": "dft", "known_error": "On compounds of Ce, Yb and the actinides in our tests, it told rightly whether a magnet has a net moment or is an antiferromagnet in 29 of 41, and gave moments to 30 of 43 that have no magnetic order."}, "notes": ["The moments are spins alone, and a site's is that within a sphere whose radius is about 0.4 of its atom's shortest bond.", "A label such as O2 counts that element's sites, in the structure's order.", "The values with spin–orbit coupling rest on a further run, with no atom moved and the spins started along c. All the others leave it out. A small change in an actinide's spin doesn't show that the coupling matters little.", "A partly filled 5f shell has several states in r²SCAN, and a calculation can end in one that is up to 0.1 eV per atom above the lowest, with another gap and another ranking of the magnetic orders.", "The moments on plutonium are the spins alone, without the orbital moment, which opposes the spin and is usually as large or larger. The real moments on plutonium, and their order, may be quite different, or they may vanish.", "The fillings of the 5f orbitals in these states weren't compared, so some of the difference between them may not be a coupling of the spins.", "r²SCAN puts the filled 5f levels of plutonium too high and the empty ones too low, so the real gap may be much wider than r²SCAN's, as it was by 1.5 to 2 eV in our tests of three dioxides."], "caution": "Some of these results are doubtful; see the notes after them.", "structure": {"cell": {"a": 6.597, "b": 11.427, "c": 6.823, "beta": 108.85}, "sites": [["Rb", "2a", 0, 0, 0], ["Rb", "4g", 0, 0.3368, 0], ["Ba", "4h", 0, 0.1668, 0.5], ["Pu", "2d", 0, 0.5, 0.5], ["O", "4i", 0.2864, 0, 0.686], ["O", "8j", 0.1996, 0.3626, 0.6862]], "relaxed_in": "r²SCAN", "starting_structure": "a calculated one from the Alexandria database"}, "values": {"magnetic_order": "antiferromagnetic", "kind_of_order_is_decided_in_this_method": true, "net_moment_μB_per_formula_unit": 0.0, "site_moments_μB": {"Pu": [2.8, -2.8], "O2": [0.03, -0.03]}, "with_spin_orbit": {"sizes_of_spin_moments_μB": {"Pu": 2.6}}, "without_it_on_the_same_k_points": {"sizes_of_spin_moments_μB": {"Pu": 2.8}}, "list_of_orders": [{"order": "the ground state's order (spins opposed in 2/3 of the Pu–Pu pairs at 6.60 Å and all at 6.82 Å)", "energy_meV_per_magnetic_atom": -69}, {"order": "parallel spins", "energy_meV_per_magnetic_atom": 0}, {"order": "spins opposed in none of the Pu–Pu pairs at 6.60 Å and all at 6.82 Å", "energy_meV_per_magnetic_atom": 0.1}, {"order": "spins opposed in 2/3 of the Pu–Pu pairs at 6.60 Å and none at 6.82 Å", "energy_meV_per_magnetic_atom": 0.4}]}, "ground_state": {"method": "r²SCAN", "program": "dft", "energy_above_hull_meV_per_atom": 0}, "notes_on_the_results": {"notes": ["By their coarse meshes of k-points, the list's energies can be several meV off.", "Spins are opposed in 2/3 of the Pu–Pu pairs at 6.60 Å and in all at 6.82 Å. The spins form alternating (1 1 −1) layers, 4.9 Å apart. With its spins parallel, the net moment is 3.00 μB per formula unit, which counts the spin outside the spheres too.", "This is the lowest state found from seven collinear starts. The list's distances and energies, per Pu, are from rougher runs with fewer k-points, on the structure relaxed from parallel spins. With the full k-points, and relaxed only where that promised a gain, this state lies 69 meV per Pu below parallel spins. Relaxing this order promised next to no gain, so its structure is the one to which the parallel start relaxed. The list leaves out further states, from +0.3 up."]}}